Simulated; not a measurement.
{"formula": "Sr6CaSn(BO3)6", "space_group": "R-3", "property": "Seebeck coefficient against doping and temperature", "of": {"carriers": "holes"}, "method": {"name": "Boltzmann equation at a constant relaxation time, on HSE06's bands with spin–orbit coupling, as our own script fitted them to its levels and r²SCAN's", "program": "The DFT code and BoltzTraP2 26.3.1", "known_error": "In our only tests with gaps over 1 eV in r²SCAN, on three oxides and TiCoSb, whose gaps reach 2.2 eV, it fell short of all 14 measured coefficients, typically by a third."}, "notes": ["BoltzTraP2 interpolated the bands from 69 k-points that symmetry leaves distinct, and misses further points near the edges by about 3 meV.", "Each mass is that of one parabolic band with as many holes and the same conductivity or Seebeck coefficient.", "The values without an axis are for grains of all orientations side by side.", "While one sign of carrier conducts, the coefficient depends on how the relaxation time changes with energy, and not on its length. The second set of values has scattering in proportion to the density of states, which in doped crystals missed measurements by more, nearly always falling short, and sometimes had the wrong sign.", "Doping only moves the Fermi level in the static crystal's bands, which is crude at 10²¹ per cm³. Phonon drag and polarons are left out, and whether the crystal can be so doped or so heated isn't calculated.", "The remaining notes are on the crystal's structure and ground state.", "The gap in r²SCAN is typically 20 to 30% too narrow, by our tests."], "caution": "Some of these results are doubtful; see the notes after them.", "values": {"net_doping_per_cm3": [1e+18, 1e+19, 1e+20, 1e+21], "seebeck_coefficient_microvolt_per_K": {"300 K": [782, 583, 385, 190], "600 K": [841, 642, 444, 246], "900 K": [866, 668, 469, 270]}, "seebeck_coefficient_with_scattering_by_density_of_states_microvolt_per_K": {"300 K": [778, 580, 382, 197], "600 K": [845, 647, 448, 251], "900 K": [871, 673, 474, 275]}, "seebeck_coefficient_by_axis_microvolt_per_K": {"a": {"300 K": [786, 588, 390, 194], "600 K": [842, 643, 445, 246], "900 K": [866, 667, 469, 269]}, "c": {"300 K": [768, 570, 372, 177], "600 K": [838, 640, 441, 244], "900 K": [868, 670, 472, 273]}}, "conductivity_over_relaxation_time_1e18_per_ohm_m_s": {"300 K": [0.0016, 0.016, 0.16, 1.4], "600 K": [0.001, 0.01, 0.1, 0.96], "900 K": [0.00078, 0.0078, 0.078, 0.75]}, "conductivity_over_relaxation_time_by_axis_1e18_per_ohm_m_s": {"a": {"300 K": [0.0018, 0.018, 0.18, 1.6], "600 K": [0.0012, 0.012, 0.12, 1.1], "900 K": [0.00092, 0.0092, 0.091, 0.88]}, "c": {"300 K": [0.0011, 0.011, 0.11, 0.92], "600 K": [0.00066, 0.0066, 0.066, 0.62], "900 K": [0.00051, 0.0051, 0.051, 0.49]}}, "fermi_level_below_the_valence_band_top_eV": {"300 K": [-0.2, -0.14, -0.08, -0.01], "600 K": [-0.43, -0.31, -0.19, -0.07], "900 K": [-0.68, -0.5, -0.32, -0.14]}, "conductivity_mass_in_electron_masses": {"300 K": [18, 18, 18, 21], "600 K": [28, 28, 28, 29], "900 K": [36, 36, 36, 38]}, "seebeck_mass_in_electron_masses": {"300 K": [9.3, 9.3, 9.3, 8.8], "600 K": [7.4, 7.4, 7.3, 7.1], "900 K": [6.0, 6.0, 6.0, 5.8]}, "highest_power_factor_over_relaxation_time_1e10_W_per_m_K2_s": {"300 K": 5.0, "600 K": 5.8, "900 K": 5.5}, "doping_at_that_power_factor_per_cm3": {"300 K": 1e+21, "600 K": 1e+21, "900 K": 1e+21}, "seebeck_coefficient_at_that_power_factor_microvolt_per_K": {"300 K": 190, "600 K": 246, "900 K": 270}, "gap_of_these_bands_eV": 5.88}, "structure": {"cell": {"a": 12.309, "c": 9.203}, "sites": [["Sr", "18f", 0.034, 0.466, 0.3078], ["Ca", "3a", 0, 0, 0], ["Sn", "3b", 0, 0, 0.5], ["B", "18f", 0.0575, 0.1929, 0.2402], ["O", "18f", 0.0091, 0.2636, 0.188], ["O", "18f", 0.031, 0.8675, 0.1598], ["O", "18f", 0.0362, 0.1587, 0.388]], "relaxed_in": "r²SCAN", "starting_structure": "a calculated one from the Materials Cloud three-dimensional crystals database, as copied in the data set Massive Atomic Diversity"}, "ground_state": {"method": "r²SCAN", "program": "dft", "energy_above_hull_meV_per_atom": 0, "magnetic_order": "none"}, "notes_on_the_results": {"notes": ["The holes are so heavy that they may hop rather than move in bands, which the calculation assumes.", "The bands are r²SCAN's, corrected by a fit to HSE06's own levels at 36 k-points. Near the edges the fit misses a point that is left out of it by about 2 meV, on average.", "The bands have a gap of 5.88 eV, against a gap of 4.76 eV in r²SCAN with spin–orbit coupling.", "Within 0.3 eV of their top, the valence bands have maxima at the zone-boundary point k = (0.5, 0, 0.5) (3 valleys), at a point near k = (0, 0, 0.35) (2 valleys, 0.10 eV lower), at the zone-boundary point k = (0, 1, 0.5) (one valley, shared by 2 bands, 0.13 eV lower), at a point near k = (0.1, 0.3, 0.6) (6 valleys, 0.22 eV lower) and further off at other points. Here k is in the reciprocal axes of the conventional cell. Valleys with a barrier of under 15 meV between them count as one.", "The highest power factor is sought among the dopings of 10¹⁷ to 10²¹ per cm³ that give the coefficient the carriers' own sign, and leave the Fermi level within 0.5 eV of the gap. At 300, 600 and 900 K it is still rising at one of those limits."]}, "run_times": {"this_property": ["r²SCAN+SOC single point with band energies, 5 runs (32 atoms, 3×3×3 k-mesh): from 15 s (bands at 3 k-points) to 49 s (bands at 42 k-points) on 16 vCPUs (AMD EPYC), summing to 2.6 min.", "Gaussian-process model of a hybrid's correction to the bands, 3 runs: 1 to 2 s each on 4 vCPUs (AMD EPYC), summing to 5 s.", "HSE06+SOC single point with band energies, 5 runs (32 atoms, 3×3×3 k-mesh, bands at 6 k-points, light settings): 4.4 to 5.7 min each on 16 vCPUs (AMD EPYC), summing to 25 min.", "BoltzTraP2, band interpolation and Boltzmann transport (32 atoms, 19 bands, 69 irreducible k-points): 5 s on 4 vCPUs (AMD EPYC).", "BoltzTraP2, band interpolation and search for valleys (32 atoms, 19 bands, 69 irreducible k-points): 2 s on 4 vCPUs (AMD EPYC).", "Together these used 7.4 vCPU-hours."]}}